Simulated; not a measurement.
{"formula": "C11H4O3S2", "space_group": "P2_1", "property": "electric field gradients and quadrupole couplings", "method": {"name": "r²SCAN+rVV10", "program": "dft", "known_error": "In our tests on 74 crystals, 83 quadrupole couplings of various elements lay typically 10% from the measured ones, and within 25% four times in five, though small ones can be far off."}, "notes": ["The gradients are for atoms at rest. Vzz is the tensor's principal value of largest size. A coupling is the size of eQVzz/h, for the isotope's tabulated quadrupole moment Q (Stone, IAEA, INDC(NDS)-0833, 2021). A site's number counts its element's sites in the structure's order.", "Our tests had no ²H. Where water or a CH₃, NH₃ or NH₄ group turns, a measured coupling is an average, and can be far smaller."], "caution": "The crystal's structure or ground state is in some doubt; see the notes after the results.", "structure": {"cell": {"a": 3.671, "b": 10.404, "c": 12.287, "beta": 97.96}, "sites": [["C", "2a", 0.0162, 0, 0.1633], ["C", "2a", 0.106, 0.8667, 0.1845], ["C", "2a", 0.1637, 0.653, 0.2681], ["C", "2a", 0.2087, 0.5228, 0.3097], ["C", "2a", 0.2312, 0.778, 0.1138], ["C", "2a", 0.262, 0.6565, 0.1617], ["C", "2a", 0.3037, 0.2983, 0.3651], ["C", "2a", 0.3039, 0.1786, 0.4232], ["C", "2a", 0.3371, 0.4459, 0.2292], ["C", "2a", 0.3826, 0.526, 0.1323], ["C", "2a", 0.3935, 0.3181, 0.2603], ["H", "2a", 0.0977, 0.0386, 0.0868], ["H", "2a", 0.2924, 0.8036, 0.0328], ["H", "2a", 0.4268, 0.0968, 0.3841], ["H", "2a", 0.4964, 0.2422, 0.2125], ["O", "2a", 0.1412, 0.5667, 0.7752], ["O", "2a", 0.1765, 0.1659, 0.5099], ["O", "2a", 0.499, 0.9929, 0.9512], ["S", "2a", 0.0348, 0.7995, 0.3095], ["S", "2a", 0.1542, 0.4379, 0.4237]], "relaxed_in": "r²SCAN+rVV10", "starting_structure": "a measured one from the Crystallography Open Database"}, "values": {"sites": {"C1": {"Vzz_1e21_V_per_m2": 4.79, "asymmetry": 0.29}, "C2": {"Vzz_1e21_V_per_m2": -2.21, "asymmetry": 0.49}, "C3": {"Vzz_1e21_V_per_m2": -2.12, "asymmetry": 0.57}, "C4": {"Vzz_1e21_V_per_m2": -2.16, "asymmetry": 0.63}, "C5": {"Vzz_1e21_V_per_m2": 3.29, "asymmetry": 0.21}, "C6": {"Vzz_1e21_V_per_m2": 1.46, "asymmetry": 0.35}, "C7": {"Vzz_1e21_V_per_m2": -2.16, "asymmetry": 0.59}, "C8": {"Vzz_1e21_V_per_m2": 4.77, "asymmetry": 0.28}, "C9": {"Vzz_1e21_V_per_m2": 1.43, "asymmetry": 0.4}, "C10": {"Vzz_1e21_V_per_m2": 4.34, "asymmetry": 0.06}, "C11": {"Vzz_1e21_V_per_m2": 3.47, "asymmetry": 0.24}, "H1": {"Vzz_1e21_V_per_m2": 2.49, "asymmetry": 0.05, "isotope": "2H", "quadrupole_coupling_size_MHz": 0.172, "highest_NQR_line_MHz": 0.132}, "H2": {"Vzz_1e21_V_per_m2": 2.81, "asymmetry": 0.04, "isotope": "2H", "quadrupole_coupling_size_MHz": 0.194, "highest_NQR_line_MHz": 0.147}, "H3": {"Vzz_1e21_V_per_m2": 2.47, "asymmetry": 0.05, "isotope": "2H", "quadrupole_coupling_size_MHz": 0.171, "highest_NQR_line_MHz": 0.13}, "H4": {"Vzz_1e21_V_per_m2": 2.77, "asymmetry": 0.04, "isotope": "2H", "quadrupole_coupling_size_MHz": 0.191, "highest_NQR_line_MHz": 0.145}, "O1": {"Vzz_1e21_V_per_m2": -17.4, "asymmetry": 0.2, "Vzz_axis": "at 89° to its shortest bond (to C)", "isotope": "17O", "quadrupole_coupling_size_MHz": 10.8, "highest_NQR_line_MHz": 3.2}, "O2": {"Vzz_1e21_V_per_m2": -17.2, "asymmetry": 0.15, "Vzz_axis": "at 90° to its shortest bond (to C)", "isotope": "17O", "quadrupole_coupling_size_MHz": 10.6, "highest_NQR_line_MHz": 3.18}, "O3": {"Vzz_1e21_V_per_m2": -17.7, "asymmetry": 0.28, "Vzz_axis": "at 90° to its shortest bond (to C)", "isotope": "17O", "quadrupole_coupling_size_MHz": 11.0, "highest_NQR_line_MHz": 3.24}, "S1": {"Vzz_1e21_V_per_m2": 15.7, "asymmetry": 0.3, "isotope": "33S", "quadrupole_coupling_size_MHz": 26.3, "highest_NQR_line_MHz": 13.4}, "S2": {"Vzz_1e21_V_per_m2": 15.8, "asymmetry": 0.33, "isotope": "33S", "quadrupole_coupling_size_MHz": 26.5, "highest_NQR_line_MHz": 13.5}}}, "ground_state": {"method": "r²SCAN+rVV10", "program": "dft", "energy_above_hull_meV_per_atom": 327, "magnetic_order": "none"}, "notes_on_the_results": {"notes": ["By Löwdin's projections, O1's p orbital along the axis of Vzz holds 1.86 electrons, and the two across it 1.44 each on average; O2's p orbital along the axis of Vzz holds 1.85 electrons, and the two across it 1.45 each on average; O3's p orbital along the axis of Vzz holds 1.85 electrons, and the two across it 1.43 each on average. These counts move charge from anions to cations, so they compare only between sites with like neighbours, and to about 0.03 electron. In our tests such counts followed large changes of a gradient, but not always those of about 10%.", "The remaining notes are on the crystal's structure and ground state.", "In our tests on crystals of molecules, so narrow a gap in r²SCAN+rVV10 was typically 25 to 40% narrower than HSE06's, which may itself be too narrow."]}, "run_times": {"this_property": ["r²SCAN+rVV10 single point with electric field gradients (40 atoms, 90 k-points): 23 s on 16 vCPUs (AMD EPYC).", "r²SCAN+rVV10 single point (40 atoms, 90 k-points): 45 s on 16 vCPUs (AMD EPYC).", "Together these used 18 vCPU-minutes."]}}